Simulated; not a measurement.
{"formula": "CsSc(SeO3)2", "space_group": "Pnma", "property": "an insulator's quasiparticle gap, as photoemission measures it", "method": {"name": "a repeat of G₀W₀, starting from the crystal as relaxed in r²SCAN", "program": "VASP 6.6.1", "settings": {"start": "r²SCAN"}, "as_run": ["G₀W₀ was repeated only on a coarser k-mesh and with the smaller bases, with no estimate of the repeat's own error. The corrections for finer meshes and for the largest basis are our DFT code's in both results, and are unchecked."], "by_quantity": ["band gap, least direct gap: G₀W₀ from r²SCAN"], "the_first_calculation_in_general": "One step of many-body perturbation theory corrects a starting functional's band edges for screened exchange and correlation. Excitons, phonons and spin–orbit coupling, which usually lower absorption edges, are left out. Started from r²SCAN it averaged 0.1 eV above 24 simple solids' measured gaps, and started from HSE06 0.3, scattering by 0.2. From r²SCAN, shallow filled d levels left gaps too narrow, by 1.4 eV in CuCl and 0.5 in ZnO, probably partly because our basis is incomplete. Our DFT code calculates the quasiparticle levels. Our own scripts extrapolate them in plane waves and k-points, interpolate the corrections onto the crystal's denser bands, and for heavy atoms may estimate spin–orbit coupling from its effect in r²SCAN."}, "caution": "Some of these results are doubtful; see the notes after them.", "values": {"band_gap_by_G₀W₀_from_r²SCAN_in_eV": 7.18, "least_direct_gap_by_G₀W₀_from_r²SCAN_in_eV": 7.2, "excess_of_the_least_direct_gap_over_the_band_gap_by_G₀W₀_from_r²SCAN_in_eV": 0.03}, "structure": {"cell": {"a": 17.629, "b": 5.629, "c": 7.015}, "sites": [["Cs", "4c", 0.1064, 0.25, 0.1299], ["Sc", "4c", 0.3705, 0.25, 0.1465], ["Se", "4c", 0.0314, 0.25, 0.6091], ["Se", "4c", 0.2505, 0.25, 0.5844], ["O", "4c", 0.315, 0.25, 0.405], ["O", "4c", 0.4348, 0.25, 0.8848], ["O", "8d", 0.0524, 0.0139, 0.7518], ["O", "8d", 0.1953, 0.0164, 0.5209]], "relaxed_in": "r²SCAN", "starting_structure": "a measured one from the Crystallography Open Database"}, "notes_on_the_results": {"notes": ["VASP repeated G₀W₀ from r²SCAN on the ground state's structure, with its own PAW files, on 2 k-points. A band edge lies off that mesh, so the two codes are taken to differ there as they do on it. VASP also repeated the runs that extrapolate the basis, up to a cutoff of 165 eV in the screening, on a coarse mesh. The corrections for finer meshes and higher cutoffs are our DFT code's.", "Band gap by G₀W₀: 7.18 eV with VASP's runs in place of those of our DFT code, against 7.19 from our DFT code alone. The least direct gap is 7.20 eV, against 7.22.", "G₀W₀ was repeated only on a coarser k-mesh and with the smaller bases, with no estimate of the repeat's own error. The corrections for finer meshes and for the largest basis are our DFT code's in both results, and are unchecked."]}, "run_times": {"this_calculation": ["VASP, G₀W₀@r²SCAN quasiparticle energies with their ground state, 3 runs (40 atoms, 2 k-points): from 42 min (1,800 bands, 100 eV screening cutoff) to 2.0 h (1,920 bands, 105 eV screening cutoff) on 60 vCPUs (AMD EPYC), summing to 3.8 h."]}}